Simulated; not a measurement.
{"formula": "CaZrTiIr2", "space_group": "I-4m2", "property": "relaxed structure and formation energy", "method": {"name": "r²SCAN", "program": "dft", "known_error": "On alloys and other crystals with few anions or none in our tests, it missed measured formation enthalpies by 0.05 eV per atom and volumes by 1.5% on average. Its competing phases and elements may have used any of our builds. Put on one zero, their energies agreed within 0.13 meV per atom in nine of ten, but about one magnetic run in fifty ended in another state."}, "notes": ["A learned potential took the relaxation's first steps, and DFT finished it. No distortion of lower symmetry was looked for, except any that an order of spins or orbitals brings, so the crystal may be unstable against one.", "The values with spin–orbit coupling rest on a further run, with no atom moved. All the others leave it out.", "The hull is built from a list of measured and predicted phases of these elements, in the same method. Most of those were relaxed by a learned potential and then loosely by DFT, which in a few left the potential's cell as it was.", "In our tests the cohesive energies of 22 transition metals missed by 0.4 eV per atom on average, and a compound carries its elements' errors in proportion.", "The states at the Fermi level are averaged over about 0.1 eV.", "Our list of phases has no other structure of this formula, so none was compared."], "values": {"formation_energy_eV_per_atom": -0.755, "energy_above_hull_meV_per_atom": 44, "cohesive_energy_eV_per_atom": 6.1, "band_gap_eV": 0.0, "states_at_fermi_level_per_eV_per_atom": 0.76, "unenhanced_sommerfeld_coefficient_mJ_per_K2_per_mol_of_atoms": 1.8, "density_g_per_cm3": 8.94, "volume_Å3_per_atom": 20.94, "magnetic_order": "none", "formation_energy_with_spin_orbit_eV_per_atom": -0.752, "band_gap_with_spin_orbit_eV": 0.0, "states_at_fermi_level_with_spin_orbit_per_eV_per_atom": 0.69, "dimensions_of_bonding": 3, "is_polar": false, "nearest_neighbours_Å": {"Ir–Ir": 2.57, "Ti–Ir": 2.63, "Zr–Ir": 2.63, "Ca–Ir": 3.35}, "neighbours": {"Ca": "8 Ir at 3.35 Å, 4 Zr at 3.51 Å and 4 Ti at 3.51 Å", "Zr": "4 Ir at 2.63 Å, 4 Ti at 3.09 Å and 4 Ca at 3.51 Å [distorted cuboctahedron]", "Ti": "4 Ir at 2.63 Å, 4 Zr at 3.09 Å and 4 Ca at 3.51 Å [distorted cuboctahedron]", "Ir": "1 Ir at 2.57 Å, 2 Zr at 2.63 Å, 2 Ti at 2.63 Å and 4 Ca at 3.35 Å"}, "lowest_mixture_of_other_formulas": [{"formula": "ZrTiIr2", "space_group": "Cmcm", "share_of_atoms": 0.8, "formation_energy_eV_per_atom": -0.999, "structure_is_by_analogy": true}, {"formula": "Ca", "share_of_atoms": 0.2}], "energy_above_that_mixture_meV_per_atom": 44}, "structure": {"cell": {"a": 4.369, "c": 10.969}, "sites": [["Ca", "2a", 0, 0, 0], ["Zr", "2c", 0, 0.5, 0.25], ["Ti", "2d", 0, 0.5, 0.75], ["Ir", "4e", 0, 0, 0.3827]], "relaxed_in": "r²SCAN", "before_relaxation": {"source": "a calculated one from the Open Quantum Materials Database", "space_group": "I-4m2", "cell": {"a": 4.386, "c": 11.01}, "sites": [["Ca", "2a", 0, 0, 0], ["Zr", "2c", 0, 0.5, 0.25], ["Ti", "2d", 0, 0.5, 0.75], ["Ir", "4e", 0, 0, 0.3827]]}}, "notes_on_the_results": {"notes": ["The formation energy is relative to fcc Ca, ω-Zr (lower in r²SCAN than its usual form), ω-Ti (lower in r²SCAN than its usual form) and fcc Ir.", "No lower state came from starting with parallel or opposed spins."]}, "run_times": {"relaxation_and_ground_state": ["The learned potential PET-MAD, first guess at the structure, which DFT may not use (5 atoms): 12 s on 4 vCPUs (Intel Xeon).", "r²SCAN single point, 14 runs: from 7 s (5 atoms, 288 k-points, light settings) to 29 s (10 atoms, 144 k-points, spin-polarised, light settings) on 4 vCPUs (AMD EPYC), summing to 3.1 min.", "r²SCAN single point (10 atoms, 144 k-points, spin-polarised, light settings): 13 s on 16 vCPUs (AMD EPYC).", "r²SCAN relaxation (5 atoms, 400 k-points, 5 steps): 12 s on 4 vCPUs (AMD EPYC).", "r²SCAN single point with band energies (5 atoms, 512 k-points, bands at 184 k-points): 20 s on 4 vCPUs (AMD EPYC).", "r²SCAN single point with density of states (5 atoms, 243 k-points, 1,944-point k-mesh for the density of states): 18 s on 4 vCPUs (AMD EPYC).", "r²SCAN+SOC single point with density of states (5 atoms, 243 k-points, 1,944-point k-mesh for the density of states): 20 s on 16 vCPUs (AMD EPYC).", "Together these used 25 vCPU-minutes."]}}